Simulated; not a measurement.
{"formula": "CsIn5S8", "space_group": "C2/m", "property": "Bader charges", "method": {"name": "r²SCAN, with Bader's analysis of the density", "program": "our DFT code", "known_error": "In our tests on over 100 crystals, our DFT code's and VASP's mean charges of an element differed by 0.01 e in the median, and by about 0.3 e at most, in perchlorates, where our DFT code's match a calculation with all the electrons."}, "notes": ["A Bader charge is not an oxidation state: in a salt it's usually smaller, and in an alloy it also counts how the atoms share the space.", "Our own script averages the atoms' charges, and gives any maximum of the density on a bond between two like atoms of a non-metal or metalloid to those atoms.", "The remaining notes are on the crystal's structure and ground state.", "The gap in r²SCAN is typically 20 to 30% too narrow, by our tests."], "structure": {"cell": {"a": 19.189, "b": 3.889, "c": 9.392, "beta": 102.54}, "sites": [["Cs", "2a", 0, 0, 0], ["In", "2d", 0, 0.5, 0.5], ["In", "4i", 0.151, 0, 0.4343], ["In", "4i", 0.2097, 0, 0.84], ["S", "4i", 0.0819, 0, 0.6376], ["S", "4i", 0.2642, 0, 0.3472], ["S", "4i", 0.3331, 0, 0.0174], ["S", "4i", 0.4215, 0, 0.6942]], "relaxed_in": "r²SCAN", "starting_structure": "a calculated one from the Materials Project"}, "values": {"mean_charges_e": {"Cs": 0.84, "In": 1.43, "S": -1.0}, "mean_basin_volumes_Å3": {"Cs": 36.3, "In": 15.7, "S": 28.4}}, "ground_state": {"method": "r²SCAN", "program": "our DFT code", "energy_above_hull_meV_per_atom": 1, "magnetic_order": "none"}, "run_times": {"this_property": ["Our DFT code, r²SCAN single point with Bader charges (14 atoms, 120 k-points): 7 s on 16 vCPUs (AMD EPYC)."]}}